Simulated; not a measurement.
{"formula": "RbOsH2Cl8", "space_group": "P-1", "property": "magnetic ground state among collinear orders", "method": {"name": "r²SCAN+rVV10", "program": "dft", "known_error": "On insulators without a U in our tests, it told rightly whether a magnet has a net moment or is an antiferromagnet in 124 of 135, missed measured ordered moments by 0.4 μB on average, and gave an order to 9 of 22 that really have none. Its competing phases and elements may have used any of our builds. Put on one zero, their energies agreed within 0.13 meV per atom in nine of ten, but about one magnetic run in fifty ended in another state."}, "notes": ["The moments are spins alone, and a site's is that within a sphere whose radius is about 0.4 of its atom's shortest bond. That holds only a third to three quarters of a 4d or 5d ion's spin.", "A label such as Cl1 counts that element's sites, in the structure's order.", "The values with spin–orbit coupling rest on a further run, with no atom moved and the spins started along c. All the others leave it out.", "Without a U, the gap in r²SCAN+rVV10 of a compound with moments on an open d shell can be several times too narrow.", "With spin–orbit coupling a gap in r²SCAN+rVV10 is usually too narrow, so it needn't be nearer the real one than the gap without.", "The magnetic orders were compared without spin–orbit coupling, which is strong on Os, and can change which is lowest."], "caution": "Some of these results are doubtful; see the notes after them.", "structure": {"cell": {"a": 6.077, "b": 7.825, "c": 6.203, "alpha": 74.03, "beta": 81.41, "gamma": 82.26}, "sites": [["Rb", "1a", 0, 0, 0], ["Os", "1g", 0, 0.5, 0.5], ["H", "2i", 0.3892, 0.2775, 0.1823], ["Cl", "2i", 0.1071, 0.76, 0.5415], ["Cl", "2i", 0.2096, 0.5476, 0.1472], ["Cl", "2i", 0.3044, 0.3418, 0.6658], ["Cl", "2i", 0.4506, 0.1071, 0.2152]], "relaxed_in": "r²SCAN+rVV10", "starting_structure": "a calculated one from the Alexandria database"}, "values": {"magnetic_order": "antiferromagnetic", "kind_of_order_is_decided_in_this_method": true, "net_moment_μB_per_formula_unit": 0.0, "site_moments_μB": {"Os": [1.6, -1.6], "Cl1": [0.1, -0.1], "Cl2": [0.07, -0.07], "Cl3": [0.12, -0.12]}, "with_spin_orbit": {"sizes_of_spin_moments_μB": {"Os": 1.54}}, "without_it_on_the_same_k_points": {"sizes_of_spin_moments_μB": {"Os": 1.6}}, "list_of_orders": [{"order": "the ground state's order (spins opposed in all of the Os–Os pairs at 6.09 Å, all at 6.22 Å and all at 7.81 Å)", "energy_meV_per_magnetic_atom": -17.4}, {"order": "spins opposed in all of the Os–Os pairs at 6.09 Å, all at 6.22 Å and none at 7.81 Å", "energy_meV_per_magnetic_atom": -17.2}, {"order": "spins opposed in all of the Os–Os pairs at 6.09 Å, none at 6.22 Å and all at 7.81 Å", "energy_meV_per_magnetic_atom": -10.6}, {"order": "spins opposed in all of the Os–Os pairs at 6.09 Å, none at 6.22 Å and none at 7.81 Å", "energy_meV_per_magnetic_atom": -10.4}, {"order": "parallel spins", "energy_meV_per_magnetic_atom": 0}]}, "ground_state": {"method": "r²SCAN+rVV10", "program": "dft", "energy_above_hull_meV_per_atom": 10}, "notes_on_the_results": {"notes": ["By their coarse meshes of k-points, the list's energies can be several meV off.", "The crystal's relaxation moved far from the starting structure.", "The crystal's strongest bonds, judged by their lengths, formed layers before its relaxation, and now form a three-dimensional network.", "Spins are opposed in all of the Os–Os pairs at 6.08 Å and in all at 6.20 Å. The spins form alternating (111) layers, 4.4 Å apart. With its spins parallel, the net moment is 3.00 μB per formula unit, which counts the spin outside the spheres too.", "This is the lowest state found from 13 collinear starts. The list's distances and energies, per Os, are from rougher runs with fewer k-points, on the structure relaxed from parallel spins. With the two compared states relaxed and with the full k-points, this state lies 17.5 meV per Os below parallel spins. The list leaves out further states, from −8.0 up."]}}